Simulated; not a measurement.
{"formula": "Sc3Ir4In", "space_group": "R-3m", "property": "plasma frequency and Fermi velocity", "method": {"name": "r²SCAN", "program": "The DFT code and BoltzTraP2 26.3.1", "known_error": "In our tests on 28 metals, its plasma frequencies missed the measured ones by 13% in the median and were mostly too high, most of all in the magnets Fe and FeSn, at 1.7 and 2.6 times the measured."}, "notes": ["The sums over the Fermi surface are at 300 K, without spin–orbit coupling. The plasma frequency is Drude's, unscreened. All electrons are taken to have one mean free path λ, which isn't calculated. Correlations that make electrons heavier are left out."], "caution": "Some of these results are doubtful; see the notes after them.", "structure": {"cell": {"a": 4.536, "c": 22.265}, "sites": [["Sc", "3a", 0, 0, 0], ["Sc", "6c", 0, 0, 0.2481], ["Ir", "6c", 0, 0, 0.1225], ["Ir", "6c", 0, 0, 0.3733], ["In", "3b", 0, 0, 0.5]], "relaxed_in": "r²SCAN", "starting_structure": "a calculated one from the Alexandria database"}, "values": {"plasma_frequency_eV": 0.85, "rms_fermi_velocity_1e5_m_per_s": 4.46, "resistivity_times_mean_free_path_1e-16_ohm_m2": 344, "lowest_plasma_frequency_eV": 0.82, "highest_plasma_frequency_eV": 0.86, "resistivity_times_mean_free_path_along_best_axis_1e-16_ohm_m2": 339, "resistivity_times_mean_free_path_along_worst_axis_1e-16_ohm_m2": 355}, "ground_state": {"method": "r²SCAN", "program": "dft", "energy_above_hull_meV_per_atom": 0, "magnetic_order": "none"}, "notes_on_the_results": {"notes": ["The plasma frequency is 0.86 eV in the ab plane and 0.82 along c, with a root mean square of 0.85. On their own k-mesh, these sums have 0.023 states per eV and atom at the Fermi level.", "The resistivity times λ is 339 × 10⁻¹⁶ Ω m² in the ab plane and 355 along c, with a harmonic mean of 344.", "These figures aren't quite converged: between the two densest k-meshes that were used, the lowest, the middle and the highest plasma frequency differ by 0.03, 0.04 and 0.04 eV, and their root mean square by 4%.", "A check of the slopes at some points suggests that the interpolation makes the plasma frequency about 5% too low.", "In this method it has few carriers, whose number rests on a slight overlap of the bands, so these figures are only rough.", "The remaining notes are on the crystal's structure and ground state.", "The ground state's bands, in r²SCAN, touch or overlap only slightly, and that functional can close a real gap."]}, "run_times": {"this_property": ["r²SCAN single point with band energies (8 atoms, 392 k-points, bands at 58 k-points): 13 s on 4 vCPUs (AMD EPYC).", "r²SCAN single point with band energies, 16 runs (8 atoms, 392 k-points): from 12 s (bands at 320 k-points) to 28 s (bands at 1,428 k-points) on 16 vCPUs (AMD EPYC), summing to 5.2 min.", "BoltzTraP2, band interpolation and Boltzmann transport, 5 runs (8 atoms): from 6 s (5 bands, 58 irreducible k-points) to 64 s (6 bands, 2,891 irreducible k-points) on 4 vCPUs (AMD EPYC), summing to 1.7 min.", "BoltzTraP2, band interpolation and Boltzmann transport (8 atoms, 6 bands, 8,570 irreducible k-points): 5.2 min on 32 vCPUs (AMD EPYC).", "Together these used 4.3 vCPU-hours."]}}